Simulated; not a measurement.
{"series": "Substitutes for Si, and its vacancy, at the 90° Shockley partial (double period) in Si", "what_changes": "the defect", "about": "These values are gathered from the members' own records, and the series may have further members that aren't given here. A pair of members is compared in the methods that have both. The methods disagree on it if two put it in opposite orders, each by more than any stated margin, and it's otherwise too close to tell if one is within that margin. Signs are counted likewise. A percentage is null where the mean size is within the margin. Agreement between methods doesn't show that they're right.", "quantities": [{"quantity": "the binding energy at the best place found, with the Fermi level at mid-gap unless a note says otherwise, in eV (positive for attraction)", "methods_and_checks": ["Plane-wave PAW DFT, on periodic arrays of dislocations 1 to 4 nm apart. r²SCAN relaxed the structures, and the other methods are single points. This kind of calculation missed its small check against measurements. In Si, r²SCAN binds neutral O 44% and neutral B 90% more strongly than measured, and neutral Au 53% more weakly, though measurements average over sites. A weaker check of sites, mostly against images of nitride alloys, passed with 9 of 10: in eight cases in GaN, AlN and diamond (four from one experiment) r²SCAN puts the solute on the observed side of the core, as its size alone would, and in GaN it picks the dislocation that gathers more Al, but not the one that gathers more Mg. Binding energies in other hosts, and the charge levels, are unchecked."], "members": [{"member": "vacancy", "r²SCAN": 2.02, "HSE06": 2.14, "dielectric-dependent r²SCAN hybrid": 2.12}, {"member": "Be", "note": "Its charge is −1 at the core and −2 in the perfect crystal.", "r²SCAN": 0.48, "HSE06": 0.48, "dielectric-dependent r²SCAN hybrid": 0.49}, {"member": "B", "note": "Its charge is −1 at the core and −1 in the perfect crystal.", "r²SCAN": 0.4, "HSE06": 0.4, "dielectric-dependent r²SCAN hybrid": 0.41}, {"member": "C", "r²SCAN": 0.9, "HSE06": 0.93, "dielectric-dependent r²SCAN hybrid": 0.92}, {"member": "N", "r²SCAN": 1.23, "HSE06": 1.27, "dielectric-dependent r²SCAN hybrid": 1.27}, {"member": "O", "r²SCAN": 1.98, "HSE06": 2.06, "dielectric-dependent r²SCAN hybrid": 2.05}, {"member": "Mg", "note": "Its charge is 0 at the core and −1 in the perfect crystal.", "r²SCAN": 1.1, "HSE06": 1.22, "dielectric-dependent r²SCAN hybrid": 1.13}, {"member": "Al", "note": "Its charge is −1 at the core and −1 in the perfect crystal.", "r²SCAN": 0.49, "HSE06": 0.51, "dielectric-dependent r²SCAN hybrid": 0.5}, {"member": "S", "note": "Its charge is 0 at the core and +1 in the perfect crystal.", "r²SCAN": 1.28, "HSE06": 1.29, "dielectric-dependent r²SCAN hybrid": 1.32}, {"member": "Ti", "r²SCAN": 1.02, "HSE06": 1.0, "dielectric-dependent r²SCAN hybrid": 0.98}, {"member": "V", "note": "Its charge is −1 at the core and −1 in the perfect crystal.", "r²SCAN": 0.93, "HSE06": 0.99, "dielectric-dependent r²SCAN hybrid": 0.91}, {"member": "Cr", "note": "Its charge is −1 at the core and 0 in the perfect crystal.", "r²SCAN": 0.74, "HSE06": 0.86, "dielectric-dependent r²SCAN hybrid": 0.78}, {"member": "Mn", "note": "Its charge is −1 at the core and 0 in the perfect crystal.", "r²SCAN": 1.05, "HSE06": 1.21, "dielectric-dependent r²SCAN hybrid": 1.15}, {"member": "Fe", "note": "Its charge is −1 at the core and −1 in the perfect crystal.", "r²SCAN": 0.95, "HSE06": 1.0, "dielectric-dependent r²SCAN hybrid": 0.92}, {"member": "Co", "note": "Its charge is 0 at the core and −1 in the perfect crystal.", "r²SCAN": 0.75, "HSE06": 0.96, "dielectric-dependent r²SCAN hybrid": 0.84}, {"member": "Ni", "note": "Its charge is 0 at the core and −1 in the perfect crystal.", "r²SCAN": 1.14, "HSE06": 1.3, "dielectric-dependent r²SCAN hybrid": 1.15}, {"member": "Cu", "note": "Its charge is −1 at the core and −1 in the perfect crystal.", "r²SCAN": 1.37, "HSE06": 1.51, "dielectric-dependent r²SCAN hybrid": 1.45}, {"member": "Zn", "note": "Its charge is 0 at the core and −1 in the perfect crystal.", "r²SCAN": 0.8, "HSE06": 0.87, "dielectric-dependent r²SCAN hybrid": 0.81}, {"member": "Ga", "note": "Its charge is −1 at the core and −1 in the perfect crystal.", "r²SCAN": 0.37, "HSE06": 0.41, "dielectric-dependent r²SCAN hybrid": 0.39}, {"member": "Ge", "note": "Its record lists doubts.", "r²SCAN": 0.09, "HSE06": 0.1, "dielectric-dependent r²SCAN hybrid": 0.09}, {"member": "As", "note": "Its charge is +1 at the core and +1 in the perfect crystal.", "r²SCAN": 0.15, "HSE06": 0.15, "dielectric-dependent r²SCAN hybrid": 0.15}, {"member": "Se", "note": "Its charge is 0 at the core and +1 in the perfect crystal.", "r²SCAN": 0.85, "HSE06": 0.85, "dielectric-dependent r²SCAN hybrid": 0.87}, {"member": "Zr", "r²SCAN": 1.49, "HSE06": 1.52, "dielectric-dependent r²SCAN hybrid": 1.48}, {"member": "Nb", "r²SCAN": 1.4, "HSE06": 1.43, "dielectric-dependent r²SCAN hybrid": 1.4}, {"member": "Mo", "note": "Its charge is −1 at the core and 0 in the perfect crystal.", "r²SCAN": 0.77, "HSE06": 0.81, "dielectric-dependent r²SCAN hybrid": 0.71}, {"member": "Ru", "note": "Its charge is −1 at the core and 0 in the perfect crystal.", "r²SCAN": 0.25, "HSE06": 0.42, "dielectric-dependent r²SCAN hybrid": 0.3}, {"member": "Rh", "note": "Its charge is −1 at the core and +1 in the perfect crystal.", "r²SCAN": 0.84, "HSE06": 0.99, "dielectric-dependent r²SCAN hybrid": 0.94}, {"member": "Pd", "r²SCAN": 1.19, "HSE06": 1.31, "dielectric-dependent r²SCAN hybrid": 1.27}, {"member": "Ag", "note": "Its charge is −1 at the core and 0 in the perfect crystal.", "r²SCAN": 1.32, "HSE06": 1.38, "dielectric-dependent r²SCAN hybrid": 1.34}, {"member": "Cd", "note": "Its charge is 0 at the core and −1 in the perfect crystal.", "r²SCAN": 1.06, "HSE06": 1.11, "dielectric-dependent r²SCAN hybrid": 1.07}, {"member": "In", "note": "Its charge is −1 at the core and −1 in the perfect crystal. Its record lists doubts.", "r²SCAN": 0.75, "HSE06": 0.77, "dielectric-dependent r²SCAN hybrid": 0.76}, {"member": "Sn", "r²SCAN": 0.5, "HSE06": 0.5, "dielectric-dependent r²SCAN hybrid": 0.51}, {"member": "Sb", "note": "Its charge is +1 at the core and +1 in the perfect crystal.", "r²SCAN": 0.3, "HSE06": 0.28, "dielectric-dependent r²SCAN hybrid": 0.3}, {"member": "Te", "note": "Its charge is +1 at the core and +2 in the perfect crystal.", "r²SCAN": 0.72, "HSE06": 0.58, "dielectric-dependent r²SCAN hybrid": 0.71}, {"member": "Hf", "r²SCAN": 1.18, "HSE06": 1.19, "dielectric-dependent r²SCAN hybrid": 1.17}, {"member": "Ta", "r²SCAN": 1.36, "HSE06": 1.39, "dielectric-dependent r²SCAN hybrid": 1.36}, {"member": "W", "note": "Its charge is −1 at the core and 0 in the perfect crystal.", "r²SCAN": 0.85, "HSE06": 0.88, "dielectric-dependent r²SCAN hybrid": 0.8}, {"member": "Re", "note": "Its charge is −1 at the core and −1 in the perfect crystal.", "r²SCAN": 0.84, "HSE06": 1.09, "dielectric-dependent r²SCAN hybrid": 0.9}, {"member": "Ir", "note": "Its charge is −1 at the core and +1 in the perfect crystal.", "r²SCAN": 0.67, "HSE06": 0.91, "dielectric-dependent r²SCAN hybrid": 0.78}, {"member": "Pt", "r²SCAN": 1.09, "HSE06": 1.2, "dielectric-dependent r²SCAN hybrid": 1.15}, {"member": "Au", "note": "Its charge is −1 at the core and 0 in the perfect crystal. Its record lists doubts.", "r²SCAN": 1.35, "HSE06": 1.46, "dielectric-dependent r²SCAN hybrid": 1.39}, {"member": "Tl", "note": "Its charge is −1 at the core and −1 in the perfect crystal.", "r²SCAN": 0.77, "HSE06": 0.79, "dielectric-dependent r²SCAN hybrid": 0.79}, {"member": "Pb", "r²SCAN": 0.62, "HSE06": 0.62, "dielectric-dependent r²SCAN hybrid": 0.63}, {"member": "Bi", "note": "Its charge is +1 at the core and +1 in the perfect crystal.", "r²SCAN": 0.49, "HSE06": 0.46, "dielectric-dependent r²SCAN hybrid": 0.48}], "agreement": {"margin": 0.03, "all methods": {"on_each_member's_sign": {"agree": 44, "disagree": 0}, "on_each_pair's_order": {"agree": 849, "disagree": 21, "too_close_to_tell": 76}}, "HSE06 against r²SCAN": {"on_each_member's_sign": {"agree": 44, "disagree": 0}, "on_each_pair's_order": {"agree": 856, "disagree": 19, "too_close_to_tell": 71}, "mean_difference": 0.0614, "mean_absolute_difference_as_percent_of_the_mean_size": 7.8, "mean_absolute_difference_in_changes_between_members_as_percent_of_their_mean_size": 17.5}, "dielectric-dependent r²SCAN hybrid against r²SCAN": {"on_each_member's_sign": {"agree": 44, "disagree": 0}, "on_each_pair's_order": {"agree": 870, "disagree": 3, "too_close_to_tell": 73}, "mean_difference": 0.0236, "mean_absolute_difference_as_percent_of_the_mean_size": 3.8, "mean_absolute_difference_in_changes_between_members_as_percent_of_their_mean_size": 9.5}}}]}